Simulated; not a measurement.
{"formula": "TlAgCoCl4", "space_group": "I-4", "property": "magnetic ground state among collinear orders", "method": {"name": "r²SCAN+U+rVV10 (U = 2.3 eV on Co)", "program": "dft", "known_error": "On oxides and halides with a U in our tests, it told rightly whether a magnet has a net moment or is an antiferromagnet in 158 of 184, missed measured ordered moments by 0.3 μB on average, and gave an order to 10 of 11 that really have none. Its competing phases and elements may have used any of our builds. Put on one zero, their energies agreed within 0.13 meV per atom in nine of ten, but about one magnetic run in fifty ended in another state."}, "notes": ["The moments are spins alone, and a site's is that within a sphere whose radius is about 0.4 of its atom's shortest bond.", "The values with spin–orbit coupling rest on a further run, with no atom moved and the spins started along c. All the others leave it out.", "In our tests on five chlorides and bromides, the gap in r²SCAN with a U was up to 1.5 eV too narrow."], "caution": "Some of these results are doubtful; see the notes after them.", "values": {"magnetic_order": "ferromagnetic", "kind_of_order_is_decided_in_this_method": false, "net_moment_μB_per_formula_unit": 3.0, "magnetisation_T": 0.17, "site_moments_μB": {"Co": 2.6, "Cl": 0.05}, "with_spin_orbit": {"sizes_of_spin_moments_μB": {"Co": 2.6}, "net_spin_moment_μB_per_formula_unit": 3.0}, "without_it_on_the_same_k_points": {"sizes_of_spin_moments_μB": {"Co": 2.6}, "net_spin_moment_μB_per_formula_unit": 3.0}, "list_of_orders": [{"order": "parallel spins", "energy_meV_per_magnetic_atom": 0}, {"order": "spins opposed in half of the Co–Co pairs at 6.39 Å and all at 7.27 Å", "energy_meV_per_magnetic_atom": 0.2}, {"order": "spins opposed in half of the Co–Co pairs at 6.39 Å and half at 7.27 Å", "energy_meV_per_magnetic_atom": 0.2}, {"order": "spins opposed in all of the Co–Co pairs at 6.39 Å and none at 7.27 Å", "energy_meV_per_magnetic_atom": 0.6}]}, "structure": {"cell": {"a": 7.271, "c": 7.593}, "sites": [["Tl", "2a", 0, 0, 0], ["Ag", "2b", 0, 0, 0.5], ["Co", "2c", 0, 0.5, 0.25], ["Cl", "8g", 0.1784, 0.2615, 0.3507]], "relaxed_in": "r²SCAN+U+rVV10 (U = 2.3 eV on Co)", "starting_structure": "a calculated one from the Alexandria database"}, "ground_state": {"method": "r²SCAN+U+rVV10", "program": "dft", "energy_above_hull_meV_per_atom": 94}, "notes_on_the_results": {"notes": ["By their coarse meshes of k-points, the list's energies can be several meV off.", "The lowest orders that were compared lie within 1 meV per magnetic atom of each other, so in this method the crystal would order only below about 10 K, if at all, unless other pairs of spins couple more strongly.", "The crystal's relaxation moved far from the starting structure.", "The magnetic order is undecided, since the lowest states are too close to rank with confidence. One of them has opposed spins and no net moment, and the values are for another.", "This is the lowest state found from nine collinear starts. The list's distances and energies, per Co, are from rougher runs with fewer k-points, on the structure relaxed from parallel spins. With the full k-points, and relaxed only where that promised a gain, the best other state lies 0.2 meV per Co higher. The gap depends on the order: in r²SCAN+U+rVV10 and on the same k-points, another state, with opposed spins and no net moment, has a gap that is 0.12 eV wider. The list leaves out the state without moments, which lies at +3037.", "The electrons with a U may settle in several states, and this is the lowest that a search found in this cell."]}}